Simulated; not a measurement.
{"formula": "RbUIrO6", "space_group": "Imma", "property": "refractive index and optical absorption", "method": {"name": "r²SCAN by independent particles, moved to HSE06's gap, without excitons, local fields, phonons or spin–orbit coupling", "program": "dft"}, "notes": ["Optical spectrum by independent particles, in the DFT code with r²SCAN, without excitons, local fields, phonons or spin–orbit coupling. Every transition is moved up by 1.02 eV, which makes the least direct gap 1.15 eV, as in HSE06. That is also its band gap.", "Coordinates of k are in the reciprocal axes of the conventional cell.", "The remaining notes are on the crystal's structure and ground state.", "The magnetic orders were compared without spin–orbit coupling, which is strong on Ir, and can change which is lowest.", "r²SCAN can choose the wrong magnetic order, or give one to a crystal that really has none."], "caution": "Some of these results are doubtful; see the notes after them.", "structure": {"cell": {"a": 7.171, "b": 7.841, "c": 10.615}, "sites": [["Rb", "4e", 0, 0.25, 0.6129], ["U", "4a", 0, 0, 0], ["Ir", "4c", 0.25, 0.25, 0.25], ["O", "4e", 0, 0.25, 0.2919], ["O", "4e", 0, 0.25, 0.9226], ["O", "16j", 0.2071, 0.0717, 0.1227]], "relaxed_in": "r²SCAN", "starting_structure": "a calculated one from the Alexandria database"}, "values": {"refractive_index_at_589_nm": null, "onset_of_direct_absorption_at_1_per_μm_eV": null}, "ground_state": {"method": "r²SCAN", "program": "dft", "energy_above_hull_meV_per_atom": 61, "magnetic_order": "antiferromagnetic"}, "notes_on_the_results": {"notes": ["The unshifted direct gap is under 0.15 eV. The dipoles grow as one over that gap, and a shift doesn't shrink them, so the absorption near the edge can be far too high. So none of the figures in these notes is given as a value.", "The transition across r²SCAN's least direct gap, at a point near k = (0, 0, 0.19), is weak: its Kane energy 2|p|²/m is 0.02 eV, as a mean over polarisations (0.00 along a, 0.00 along b and 0.07 along c). No transition at that point up to 3.0 eV higher has a mean Kane energy of 1 eV.", "Averaged over polarisations, absorption reaches 1 per μm (10⁴ cm⁻¹) at 1.15 eV, which is at the band gap of 1.15 eV, and 10 per μm at 1.53 eV. At 589 nm (2.10 eV) it is 44 per μm.", "Up to 8 eV, the mean ε₂, smoothed by 0.1 eV, has peaks of 33 at 1.7 eV, 5.5 at 3.4 eV, 3.4 at 5.3 eV and 4.6 at 7.4 eV.", "With the ions held, the mean permittivity is 10.55 in the static limit, for a long-wave index of 3.25 and a birefringence of 1.792. At 589 nm the mean refractive index is 0.76 (0.82 along a, 2.15 along b and 2.04 along c), with a birefringence of 1.337. That photon's energy lies above the direct gap, so the index there is the real part of a complex one, and can change fast with the wavelength. The mean index rises by 0.2686 from 656 to 486 nm, for an Abbe number of -0.9, which doesn't count, since the crystal absorbs at or near those wavelengths.", "Sunlight (AM1.5G) offers 42.2 mA/cm² above the band gap of 1.15 eV, of which a film 500 nm thick on a mirror, with no reflection at its front, absorbs 42.2. With only the radiative loss of a perfect absorber with that gap, the film's efficiency would be 33.5%.", "The shift exceeds the gap that it corrects, so the strength of the absorption near the edge is uncertain. In a magnet one shift for all transitions is crude, and those within an ion's own shell, which colour many such crystals, are missing. With uranium, spin–orbit coupling could lower the edge by anything from almost nothing to about 1.2 eV, and no value from this spectrum is corrected for that. If p, d or f levels of uranium and Ir form a band edge, spin–orbit coupling mixes them, which can brighten a weak or forbidden transition, though not one that parity forbids. r²SCAN misplaces the f levels of uranium, so the transitions from or to them are unreliable.", "HSE06 can hold up moments and open a false gap in a compound of a 4d or 5d metal that is really a metal, as many ruthenates and molybdates are.", "The remaining notes are on the crystal's structure and ground state.", "Against the structure on which the magnetic orders were first compared, the lowest one's relaxation shifts atoms by up to 0.10 Å.", "Without a U, the gap in r²SCAN of a compound with moments on an open d shell can be several times too narrow.", "Spin–orbit coupling takes the ground state's largest spin moment from 0.42 to 0.25 μB."], "on_the_method": {"known_error": "Our tests don't cover a spectrum that fails its checks."}}, "run_times": {"this_property": ["HSE06 single point with band energies (18 atoms, 3×3×3 k-mesh, bands at 10 k-points, spin-polarised): 8.4 min on 16 vCPUs (Intel Xeon).", "r²SCAN single point with independent-particle optics, 2 runs (18 atoms, 140 k-points, spin-polarised): 91 s (1 k-point for the optics, 56 empty bands) and 39 min (95 empty bands, k·p interpolation between the k-points) on 16 vCPUs (Intel Xeon).", "Together these used 13 vCPU-hours."]}}